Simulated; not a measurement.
{"formula": "SnH3F9", "space_group": "Cc", "property": "Mössbauer parameters", "of": {"nucleus": "119Sn"}, "method": {"name": "r²SCAN+rVV10", "program": "dft", "known_error": "In our tests its isomer shifts missed 27 measured ones by 0.12 mm/s on average, and its splittings were typically a quarter off, and too large for tin(II)."}, "notes": ["The parameters are for atoms at rest. Velocities are for the γ ray of 23.87 keV. The splitting has the sign of eQVzz, for the excited level's tabulated quadrupole moment Q of −132 mb (Stone, IAEA, INDC(NDS)-0833, 2021).", "The isomer shift is against CaSnO₃ or SnO₂, from the density at the nucleus by a straight line that is fitted to the measured shifts of 27 sites. How well it ranks similar crystals hasn't been tested.", "Spin–orbit coupling is left out, which can move the gradients at and beside Sn. In our tests it moved some heavy elements' by next to nothing, and Bi's in Bi₂Se₃ by over half.", "The remaining notes are on the crystal's structure and ground state.", "The gap of a halide in r²SCAN+rVV10 is typically 25 to 35% too narrow, by our tests."], "values": {"sites": {"Sn": {"isomer_shift_mm_per_s": -0.23, "quadrupole_splitting_mm_per_s": 1.66, "Vzz_1e21_V_per_m2": -18.2, "asymmetry": 0.79, "Vzz_axis": "towards a neighbouring F"}}}, "structure": {"cell": {"a": 12.511, "b": 7.605, "c": 7.278, "beta": 121.77}, "sites": [["Sn", "4a", 0, 0.2231, 0], ["H", "4a", 0.0174, 0.4501, 0.6845], ["H", "4a", 0.0568, 0.1218, 0.4222], ["H", "4a", 0.2662, 0.3311, 0.1265], ["F", "4a", 0.0194, 0.0392, 0.5287], ["F", "4a", 0.0696, 0.4764, 0.1345], ["F", "4a", 0.0908, 0.1897, 0.3384], ["F", "4a", 0.1648, 0.2105, 0.0309], ["F", "4a", 0.2737, 0.2705, 0.7855], ["F", "4a", 0.283, 0.087, 0.8023], ["F", "4a", 0.3385, 0.4119, 0.2021], ["F", "4a", 0.3575, 0.2171, 0.5133], ["F", "4a", 0.4534, 0.1357, 0.2353]], "relaxed_in": "r²SCAN+rVV10", "starting_structure": "a calculated one from the Alexandria database"}, "ground_state": {"method": "r²SCAN+rVV10", "program": "dft", "energy_above_hull_meV_per_atom": 36, "magnetic_order": "none"}, "notes_on_the_results": {"notes": ["By Löwdin's projections, Sn's valence shell holds 0.73 s and 1.19 p electrons, of which the p orbital along the axis of Vzz holds 0.39 electrons, and the two across it 0.40 each on average. These counts move charge from anions to cations, so they compare only between sites with like neighbours, and to about 0.03 electron. In our tests an imbalance of under 0.2 electron followed the gradient poorly. In a few test crystals an s electron was worth about +3.6 mm/s of shift, and a p electron −0.4."]}, "run_times": {"this_property": ["r²SCAN+rVV10 single point with electric field gradients (26 atoms, 5×5×5 k-mesh): 23 s on 16 vCPUs (Intel Xeon).", "r²SCAN+rVV10 single point (26 atoms, 5×5×5 k-mesh): 14 s on 16 vCPUs (AMD EPYC).", "Together these used 9.9 vCPU-minutes."]}}